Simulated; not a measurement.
{"material": "AlN with Y on 25% of the cation sites, with the dopants confined to every second basal plane, stress-free", "series": ["AlN with 12 Y on cation sites, in a cell of 48 formula units, stress-free: the dopants' arrangement changes", "AlN with 12 X on cation sites, in a cell of 48 formula units, with the dopants confined to every second basal plane, stress-free: the element X changes", "AlN with n Y on cation sites, in a cell of 48 formula units, with the dopants confined to every second basal plane, stress-free: the number n changes"], "method": "Plane-wave PAW DFT in our DFT code, with static nuclei, in a neutral periodic cell of 48 formula units, Al36Y12N48. Structures were searched with the learned potential PET-MAD, which also proposed the steps, and relaxed on r²SCAN+rVV10's forces at the k-point (¼, ¼, ¼). Values in r²SCAN, PBEsol and LDA are each relaxed again in that functional, on its own lattice, and HSE06's are single points on the r²SCAN+rVV10 structures. Energies, gaps and charges are taken on four k-points that include Γ, after a search for lower electronic states, which also tries spin in the main method, and in the others if the gap is narrow. A gap is between the last filled and the first empty level there, a defect's included. The smooth cutoff is centred at 570 eV, or 510 eV in HSE06. The cell's size and c/a are free, and it keeps its hexagonal shape. Coordinations are Hoppe's effective ones, with their weighted bond lengths. The dopants' and vacancies' sites aren't searched again in the reversed state, so it can differ in energy. Uniform reversal is a climbing elastic band on which the columns of atoms along c are held in step. The atoms are otherwise free. A barrier is its top over the starting state. That top wasn't tested for a second unstable direction, so a lower way may lie beside it. The polarisation is half the charge that a reversal moves along c, by Berry phases. Those phases, and the images' and the reversed state's energies, are at (¼, ¼, ¼). The steepest slope is the field along c at which the band's own path would run downhill throughout. Nothing is relaxed in a field, so it only estimates the intrinsic coercive field. Real films switch by nuclei and moving walls, at lower fields. The free path holds no atoms, and its barrier depends on the cell's size. It was searched with PET-MAD, on which its way between the saddles rests. The other methods have only the saddle that is highest in the main one.", "known_errors": ["The checks against measurements give mean differences, for r²SCAN+rVV10 unless another method is named. Our marks were set beforehand. A value's is in brackets, and changes between compositions or stresses have to be within 50% of their size, with 80% going the right way.", "The polarisation, against the remanent one of AlScN, AlBN, AlYN, AlGdN, GaScN and ZnMgO films: 7% off on 15 values (mark 10%); the changes are 37% off; 6 of 6 go the right way. This met our marks.", "The steepest slope of a uniform reversal's energy against its polarisation, in stress-free cells, against alloy films' coercive fields: 4.0 times as large on 9 values (mark 50%). This missed our marks. In clamped AlScN it's 6 times. Films switch by nuclei and moving walls.", "That slope's relative changes, against those of coercive fields: the changes are 39% off; 12 of 14 go the right way. This met our marks.", "Barriers have no measured values. Other dopants weren't checked, nor the effects of vacancies.", "VASP's r²SCAN+rVV10 differs by 1% on 6 barriers (of 228 meV per formula unit on average).", "In undoped crystals, on 24 barriers (of 409 meV per formula unit on average), the differences from the RPA are 3% for r²SCAN+rVV10, 4% for r²SCAN, 8% for PBEsol, 4% for LDA and 2% for HSE06.", "The free path is searched twice, the second time harder, and the lower sound one is kept. ", "Our DFT code warns that the Berry phases' mesh is coarse, but 2×2×4 k-points changed 7 polarisations by 0.2% at most.", "Another quasi-random arrangement of the dopants changed 12 uniform barriers by 4% on average, and 19 meV per formula unit at most."], "starting_state": {"r²SCAN+rVV10": {"a_A": 3.279, "c_A": 5.19, "c_over_a": 1.582, "mean_u": 0.3844, "least_and_most_buckling_of_a_column_A": [0.27, 0.76], "volume_per_cation_site_A3": 24.17, "by_element": {"Al": {"coordination": 3.9, "bond_A": 1.925, "bader_charge_e": 2.48}, "Y": {"coordination": 3.9, "bond_A": 2.176, "bader_charge_e": 1.94}, "N": {"coordination": 3.6, "bond_A": 1.955, "bader_charge_e": -2.34}}}, "gap_eV": {"r²SCAN+rVV10": 3.04, "HSE06": 3.77}}, "uniform_reversal": {"by the layered hexagonal structure": {"motion": "Each buckled layer flattens, and buckles the other way.", "barrier_meV_per_formula_unit": {"r²SCAN+rVV10": 202.2, "r²SCAN": 207.4, "PBEsol": 163.8, "LDA": 164.5, "HSE06": 190.8}, "polarisation_uC_per_cm2": {"r²SCAN+rVV10": 116.9, "r²SCAN": 116.7, "PBEsol": 115.5, "LDA": 117.2}, "reversed_state's_energy_meV_per_formula_unit": {"r²SCAN+rVV10": -0.1, "r²SCAN": -0.1, "PBEsol": -0.1, "LDA": -0.1}, "no_field": "In r²SCAN+rVV10, r²SCAN, PBEsol and LDA the band takes another way, or is too irregular for one.", "r²SCAN+rVV10": {"anions'_mean_travel_against_the_cations_A": 1.2, "effective_charge_of_an_anion_over_that_travel_e": -2.94, "images": {"charge_switched_uC_per_cm2": [0.0, 0.6, 6.8, 17.3, 37.0, 65.9, 107.6, 161.2, 196.5, 218.1, 228.4, 231.6, 233.9], "energy_meV_per_formula_unit": [0.0, 26.1, 36.7, 86.5, 145.0, 187.0, 202.2, 184.9, 157.4, 101.5, 51.8, 35.2, -0.1], "largest_force_left_eV_per_A": 0.07}}, "top": {"r²SCAN+rVV10": {"a_A": 3.561, "c_A": 4.286, "c_over_a": 1.203, "mean_u": 0.4919, "least_and_most_buckling_of_a_column_A": [0.02, 0.04], "volume_per_cation_site_A3": 23.54, "by_element": {"Al": {"coordination": 4.2, "bond_A": 1.96, "bader_charge_e": 2.49}, "Y": {"coordination": 4.8, "bond_A": 2.239, "bader_charge_e": 1.99}, "N": {"coordination": 3.9, "bond_A": 1.998, "bader_charge_e": -2.36}}}, "gap_eV": {"r²SCAN+rVV10": 2.12, "HSE06": 2.8}}}}, "lowest_free_path_found": {"search": "PET-MAD relaxed 10 paths, towards 1 reversed state. The one that was kept, by its r²SCAN+rVV10 top, began as the route by the layered hexagonal structure, taken by single columns. It has 23 high summits in PET-MAD, of which r²SCAN+rVV10 refined 1.", "barrier_meV_per_formula_unit": {"r²SCAN+rVV10": 61.8, "r²SCAN": 58.7, "PBEsol": 60.6, "LDA": 63.3, "HSE06": 58.3}, "r²SCAN+rVV10": {"barrier_eV_per_cell": 2.97, "barrier_over_the_lowest_uniform_one": 0.31, "columns_at_the_top": {"under a fifth of the way": 4, "on their way": 1, "over four fifths of the way": 19}}, "top": {"r²SCAN+rVV10": {"a_A": 3.271, "c_A": 5.293, "c_over_a": 1.618, "mean_u": 0.577, "least_and_most_buckling_of_a_column_A": [-0.8, 0.8], "volume_per_cation_site_A3": 24.53, "by_element": {"Al": {"coordination": 3.9, "bond_A": 1.92, "bader_charge_e": 2.48}, "Y": {"coordination": 3.9, "bond_A": 2.178, "bader_charge_e": 1.95}, "N": {"coordination": 3.5, "bond_A": 1.949, "bader_charge_e": -2.35}}}, "gap_eV": {"r²SCAN+rVV10": 3.0, "HSE06": 3.73}}}, "changes": {"from": "AlN with Y on 25% of the cation sites, stress-free", "the barrier to uniform reversal by the layered hexagonal structure, in meV per formula unit": {"r²SCAN+rVV10": -32.0, "r²SCAN": -34.4, "PBEsol": -24.9, "LDA": -26.2, "HSE06": -35.7, "methods_agree_on_the_sign": "yes"}, "the barrier on the lowest free path found, in meV per formula unit": {"r²SCAN+rVV10": 3.4, "r²SCAN": 5.1, "PBEsol": 1.1, "LDA": 0.4, "HSE06": 5.4, "methods_agree_on_the_sign": "too close to tell"}, "the polarisation that reverses by the layered hexagonal structure, in μC/cm²": {"r²SCAN+rVV10": 4.7, "r²SCAN": 4.5, "PBEsol": 4.5, "LDA": 4.7, "methods_agree_on_the_sign": "yes"}}, "r²SCAN+rVV10_structure_at_the_top_by_the_layered_hexagonal_structure": {"cell_A": [[10.684, 0.0, 0.0], [0.0, 12.337, 0.0], [0.0, 0.0, 8.572]], "fractional_positions": {"Al": "0.9998 0.0198 0.9689; 0.1507 0.2476 0.9794; 0.9922 0.1692 0.2284; 0.1368 0.3997 0.2332; 0.9941 0.0204 0.4762; 0.1514 0.2513 0.4682; 0.9927 0.1783 0.7185; 0.1542 0.4045 0.7148; 0.9931 0.6638 0.2341; 0.1459 0.9202 0.2289; 0.9840 0.4877 0.4727; 0.9980 0.6451 0.7130; 0.1625 0.9841 0.7143; 0.3255 0.2517 0.2287; 0.5201 0.4108 0.2338; 0.5093 0.2584 0.4713; 0.3285 0.1916 0.7183; 0.5008 0.4141 0.7142; 0.3117 0.7416 0.2209; 0.5250 0.9057 0.2268; 0.3260 0.6280 0.7280; 0.5112 0.9655 0.7121; 0.8359 0.2480 0.9792; 0.6731 0.1700 0.2401; 0.8267 0.4070 0.2318; 0.6802 0.0092 0.4768; 0.8352 0.2501 0.4681; 0.6841 0.1720 0.7081; 0.8245 0.4034 0.7161; 0.6723 0.4872 0.9773; 0.6870 0.6592 0.2346; 0.8488 0.9157 0.2458; 0.6773 0.4873 0.4712; 0.8412 0.7292 0.4846; 0.6504 0.6186 0.7192; 0.8536 0.9268 0.7006", "Y": "0.9824 0.4897 0.9730; 0.1553 0.7659 0.9500; 0.1503 0.7603 0.4935; 0.3365 0.0143 0.9905; 0.5114 0.2546 0.9723; 0.3412 0.0212 0.4474; 0.3234 0.4919 0.9973; 0.5075 0.7386 0.9608; 0.3238 0.4952 0.4499; 0.5100 0.7459 0.4844; 0.6863 0.0030 0.9731; 0.8336 0.7547 0.9589", "N": "0.0040 0.0104 0.2229; 0.1408 0.2495 0.2264; 0.9934 0.1740 0.4678; 0.1361 0.4052 0.4770; 0.9917 0.0261 0.7134; 0.1602 0.2447 0.7124; 0.9937 0.1743 0.9706; 0.1502 0.3955 0.9609; 0.9891 0.4902 0.2354; 0.1286 0.7720 0.2211; 0.9880 0.6434 0.4636; 0.1517 0.9470 0.4951; 0.9789 0.4882 0.7036; 0.1707 0.6825 0.7184; 0.9964 0.6615 0.9736; 0.1530 0.9499 0.9377; 0.3377 0.9125 0.2205; 0.5225 0.2541 0.2367; 0.3298 0.2044 0.4426; 0.5194 0.4165 0.4621; 0.3389 0.0381 0.7135; 0.4965 0.2546 0.7004; 0.3146 0.1944 0.9945; 0.5155 0.4294 0.9759; 0.3252 0.4081 0.2247; 0.5557 0.7598 0.2224; 0.3264 0.6759 0.4123; 0.5219 0.9291 0.5019; 0.3267 0.4751 0.7188; 0.4864 0.6717 0.7191; 0.3239 0.6736 0.0265; 0.5061 0.9181 0.9270; 0.6641 0.0058 0.2398; 0.8320 0.2445 0.2274; 0.6722 0.1727 0.4765; 0.8278 0.4050 0.4613; 0.6871 0.0150 0.7033; 0.8375 0.2518 0.7114; 0.6896 0.1744 0.9620; 0.8097 0.3959 0.9773; 0.6750 0.5016 0.2276; 0.8365 0.7492 0.2449; 0.6934 0.6442 0.5001; 0.8420 0.9377 0.4642; 0.6669 0.4702 0.7122; 0.8804 0.7707 0.6920; 0.6838 0.6347 0.9436; 0.8662 0.9288 0.9726"}}, "run_times": ["one route's r²SCAN+rVV10 relaxations and elastic bands in our DFT code, with starts and steps from PET-MAD (96 atoms): 1,854 s on 8 vCPUs (AMD EPYC 9755).", "a search for paths with PET-MAD, and its r²SCAN+rVV10 saddles in our DFT code, 2 runs (96 atoms): 2,879 to 3,941 s each on 16 vCPUs (AMD EPYC 9755, Intel Xeon).", "r²SCAN+rVV10 single points in our DFT code, with a search for lower electronic states and Bader charges (96 atoms): 598 s on 8 vCPUs (AMD EPYC 9755).", "the phases, bands and saddle relaxed again in r²SCAN, in our DFT code, with steps from PET-MAD (96 atoms): 717 s on 8 vCPUs (AMD EPYC 9755).", "r²SCAN single points in our DFT code, with a search for lower electronic states (96 atoms): 277 s on 8 vCPUs (AMD EPYC 9755).", "the phases, bands and saddle relaxed again in PBEsol, in our DFT code, with steps from PET-MAD (96 atoms): 477 s on 8 vCPUs (Intel Xeon 6975P-C).", "PBEsol single points in our DFT code, with a search for lower electronic states (96 atoms): 75 s on 8 vCPUs (AMD EPYC 9755).", "the phases, bands and saddle relaxed again in LDA, in our DFT code, with steps from PET-MAD (96 atoms): 493 s on 8 vCPUs (AMD EPYC 9755).", "LDA single points in our DFT code, with a search for lower electronic states (96 atoms): 54 s on 8 vCPUs (AMD EPYC 9755).", "HSE06 single points in our DFT code, with a search for lower electronic states (96 atoms): 33 s on one H100.", "r²SCAN+rVV10 single points in our DFT code, with a search for lower electronic states and Berry phases (96 atoms): 410 s on 8 vCPUs (AMD EPYC 9755).", "r²SCAN single points in our DFT code, with a search for lower electronic states and Berry phases (96 atoms): 409 s on 8 vCPUs (AMD EPYC 9755).", "PBEsol single points in our DFT code, with a search for lower electronic states and Berry phases (96 atoms): 166 s on 8 vCPUs (AMD EPYC 9755).", "LDA single points in our DFT code, with a search for lower electronic states and Berry phases (96 atoms): 140 s on 8 vCPUs (AMD EPYC 9755)."]}